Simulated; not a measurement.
{"material": "amorphous Al₁O₁.₂₉N₀.₁₄ on monolayer MoSe₂", "family": "amorphous insulators on monolayer channels", "design": {"channel": "MoSe2", "host": "Al", "guest": null, "share": 0.4, "nitrogen": 0.1}, "what": "band alignment of amorphous Al₁O₁.₂₉N₀.₁₄ and monolayer MoSe₂, as the mean of 10 stacks", "method": "A stack is periodic, with one perfect trigonal prismatic sheet of 12 formula units between the two faces of a film of the insulator. The film was melted and quenched alone by the learned potential PET-MAD, with every mass set to 25 u, and four hydrogens on each face, which extra anions balance (two H₂O in an oxide). Restraints kept it within 21 Å, the anions apart, and each hydrogen on an anion near its face. That potential, with D3's dispersion, laid the sheet on the film and set the stack's height. Then r²SCAN+rVV10 relaxed its atoms for up to about eight steps at Γ, and r²SCAN at one other k-point lined up the sheet and the film's middle by the potentials at their atoms. The insulator's edges are medians over 6 cells of the glass alone, which PET-MAD quenched and r²SCAN relaxed. They are from PBE0 with 1/ε∞ of exact exchange, in one snapshot of PET-MAD's zero-point and 300 K vibrations. The sheet is cut from the 2H crystal, as r²SCAN+rVV10 relaxes that. Its edges are the free sheet's in HSE06, each moved as spin–orbit coupling moves r²SCAN's. The code is our DFT code, but for the crystal, the spin–orbit shifts and the glass's ε∞, which are VASP's. VASP is version 6.6.1, in our patched build r9 for the channel, and our patched build r10 for the permittivity. Stacks and cells of the glass are tested by their structures, with limits of our own, and those that fail are left out of the means. A stack fails if its film flew apart in the melt, if its film is polarised, if it holds a molecule of N₂, or if it partly crystallised. A cell of the glass fails for either of the last two reasons, and also counts as partly crystallised if neighbouring cations' bond-order vectors q₆ overlap by over 0.5 on average. One with a bond between two anions is also run in r²SCAN on 2×2×2 k-points, and fails unless it has a gap of at least 0.5 eV there. Any that fail several tests are counted under only one. The method's own check against measurements was made without these tests. A film counts as polarised if its ions' formal charges, such as −2 for O, add up to a dipole of over 15 e Å, or if its potential varies by over 1 eV with depth. That potential is r²SCAN's at the atoms, less the bulk glass's, averaged over each of six layers 3 Å deep, and without the part that the two surfaces share in the median of this design's films. PET-MAD gives forces in two ways, as the gradient of its energy and by a quicker direct prediction, which needn't agree with it. The glass alone was quenched with the gradient. The stacks, and the glasses in the method's own check against measurements, were quenched with the direct forces. The optical permittivity is from r²SCAN in VASP.", "check_against_measurements": {"summary": "This method failed its check, against 20 barriers for holes by photoemission on MoS₂ and WS₂ of one or more layers. A change of insulator was 1.31 eV off (root mean square), where 0.5 was allowed and predicting no change gives 1.28. The values were 1.0 eV off, and the worst, one each of TiO₂ and ZnO, 2.5 eV. Three changes of channel on silica were 0.95 eV off, against 0.57. Six conduction edges by internal photoemission were from 0.4 eV too low to 1.4 eV too high. These figures are from before hydrogen was tethered to the anions in the melt. The channel's gap, which the barrier for electrons subtracts, is unchecked, as are the density, the permittivity and the bonds.", "properties": {}}, "caveats": ["A stack has a gap if r²SCAN gives it over 0.3 eV at its one k-point. The others are averaged in, and the mean is unsound if they are the majority.", "By our own rule, a cell is partly crystallised if its cations' strongest Bragg peak is over half a perfect crystal's. Glassy ones have 0.15 to 0.4 of it, and some lie between.", "The hybrid's gaps of these glasses can miss those of real films by about 2 eV either way. Silica's is 9.9 eV against a measured 8.9 (Afanas'ev and Stesmans, 2000).", "The quick quench leaves defects in some films, such as molecules of water, or silicon with under four anions."], "caution": "Some of these results are doubtful; see the notes after them.", "percent_of_stacks_with_a_gap": 100.0, "channel_gap_ev": 1.799, "values": {"electron_barrier_ev": 1.693, "hole_barrier_ev": 3.104, "insulator_gap_ev": 6.596, "density_g_cm3": 3.122, "optical_permittivity": 2.936}, "standard_errors_of_sampling": {"electron_barrier_ev": 0.11, "hole_barrier_ev": 0.127, "insulator_gap_ev": 0.047, "density_g_cm3": 0.044, "optical_permittivity": 0.029}, "standard_deviation_between_stacks_ev": 0.335, "with_the_glass_edges_from": {"r2scan": {"electron_barrier_ev": 1.003, "hole_barrier_ev": 1.394}, "hse06": {"electron_barrier_ev": 1.192, "hole_barrier_ev": 2.175}, "dielectric_dependent_pbe0_at_rest": {"electron_barrier_ev": 1.817, "hole_barrier_ev": 3.169}}, "tests_of_the_structures": {"stacks": {"calculated": 16, "passed": 10, "polarised": 6}, "cells_of_the_glass": {"calculated": 6, "passed": 6}}, "estimate_for_four_sheets": {"how": "No such stack was calculated. Four free sheets' edges are placed by the potentials at their outermost sheet's atoms, in the monolayer's line-up. They are from a 6×6 k-mesh, which can widen the gap by about 0.1 eV.", "electron_barrier_ev": 1.732, "hole_barrier_ev": 3.325, "channel_gap_ev": 1.539}, "definitions": "The barrier for holes is the channel's valence edge less the insulator's, and that for electrons is the insulator's conduction edge less the channel's. By our own rule, the glass's valence edge passes over one filled level for every 20 anions, which in oxides usually puts it 0.2 to 0.7 eV under the highest, and with nitrogen can put it further. Its conduction edge passes over up to as many empty levels that are spread over fewer than ten atoms.", "notes_on_the_results": {"caveats": ["The barriers rest on the dipoles of the film's faces, which the potential and the assumed amount of hydrogen set, and the standard errors leave that out. The potential feels no long-range field, and nothing keeps a film unpolarised. So a stack's barriers are for the film's middle, between faces whose own can differ by up to 1 eV in the stacks that count. An insulator that is grown on a sheet may meet it quite differently, and its screening of the sheet's gap isn't included."]}, "run_times": ["r²SCAN and HSE06 on the channel in our DFT code, 2 runs (3 to 12 atoms): 10 to 58 s each on 16 vCPUs (AMD EPYC).", "melt and quench of the film with PET-MAD, 16 runs (160 atoms): 1,714 to 3,637 s each on 4 vCPUs (AMD EPYC).", "relaxation of the sheet on the film with PET-MAD and D3, 16 runs (196 atoms): 605 to 812 s each on 4 vCPUs (AMD EPYC).", "r²SCAN+rVV10 relaxation of the stack in our DFT code, 16 runs (196 atoms): 85 to 133 s each on 16 vCPUs (AMD EPYC, Intel Xeon).", "melt, quench and vibrations of the glass with PET-MAD, on its energy's gradient, 6 runs (124 atoms): 2,167 to 2,810 s each on 4 vCPUs (Intel Xeon).", "r²SCAN relaxation of the glass in our DFT code, 6 runs (124 atoms): 77 to 310 s each on 16 vCPUs (AMD EPYC).", "levels of the glass in our DFT code, once with HSE06 and twice with dielectric-dependent PBE0, 6 runs (124 atoms): 127 to 286 s each on 16 vCPUs (AMD EPYC, Intel Xeon)."]}